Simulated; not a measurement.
{"subject": "A step of wet etching: the Sn–O bond of SnF₃–OSi(OH)₃, attacked in water by H₃PO₄, with 3 further water molecules", "context": "The cluster is a free molecule that stands for one site of a silicate of Sn, with no lattice to hold it. A metal starts with at most four neighbours here, fewer than it has in many solids, and so may react far more easily than its film. Its levels include its uptake of water, which is taken to be fast, so they aren't like for like with a nonmetal's. It can take up only the case's own few waters, which it shares with any second metal, so it may still have too few. The etchant is met in hot phosphoric acid. Clusters and etchants are crossed systematically, so this needn't be a workable etch, and one step's rate isn't a film's etch rate.", "cluster_smiles": "O[Si](O)(O)[O:2][Sn:1]([F])([F])[F]", "etchant_smiles": "[OH:3]P(O)(O)=O", "numbered_atoms": "1 is the centre, 2 leaves it, and 3 or an atom like it attacks. Protons on N, O, S and halogens are free to move, so the names are of the starting forms.", "total_charge": 0, "method": {"search": "A learned potential (OrbMol-v2), with a correction for the solvent that we fitted to DFT, searched at random for the complexes, intermediates and saddles, with protons passing directly or by way of the other molecules. It kept only paths on which the named etchant breaks the named bond, though a water may bind the centre too, and which leave the cluster's other bonds whole. So an attack by another of the molecules, on another bond or on a capping group may be faster. It also left out structures with a further bridge to a metal, which can be much lower. Most of that search ran on a quicker network that we taught to copy the potential, which then refined the lowest. A second search tried more of the waters on each metal, and other ways of sharing them and their protons, at the minima and saddles of the likelier paths, and a third did so again at those that then seemed to decide the barrier. DFT converged those that seemed clearly lower, and ωB97M-V chose among them. B3LYP-D4 binds each of a metal's ligands about 10 kJ/mol more weakly than ωB97M-V. That, and its liking for H₃O⁺, were then allowed for in choosing those forms, the paths and the side wells. All structures are closed shells, so no path by way of radicals, or of the solid's own electrons and holes, was searched.", "structures_and_vibrations": "B3LYP-D4 in PySCF, in a C-PCM continuum of water with SMD's radii (but at least 2 Å for metals), then converged the lowest candidates, followed each saddle downhill to both its ends by relaxations in short steps, and gave the vibrations, by differences of its forces. Its basis is def2-SVP on H to F, and def2-TZVP on heavier atoms without the main groups' f functions, with diffuse functions on N, chalcogens and halogens. Every structure, vibration and energy here is from DFT or beyond. ", "energies": "Final energies are single points by PySCF, in the def2-TZVPD basis with density fitting, in SMD's continuum of water at 25 °C, with SMD18's radii for Br and I and at least 2 Å for each metal. Elements past Kr have def2's scalar-relativistic core potentials, and there is no other relativity, no spin–orbit coupling and no counterpoise correction. The second continuum is C-PCM, with 1.2 times the van der Waals radii (1.32 Å for H, and at least 2.4 Å for metals) and no surface tensions. The values in a vacuum are on the same structures. There most ions with two or more negative charges don't bind their last electrons, which only the basis holds in. CCSD(T) is a composite estimate of its basis limit in a vacuum, with ωB97M-V's solvation energy added: Hartree–Fock in quadruple zeta, MP2's correlation extrapolated from triple and quadruple zeta (both by PySCF), and Psi4's DLPNO-CCSD(T) less its local MP2 in triple zeta, with its normal cut-offs, but for a tight one on pairs and looser ones on triples. The bases are jun-cc-pV(n+d)Z for H, B to F and Al to Cl, cc-pwCVnZ for the d block, and aug-cc-pwCVnZ less its highest diffuse shell for the heavier p block, with core potentials from Cu on. The d block's outer cores and the heavier p block's d shells are correlated, and other cores are frozen. On 14 small reactions of ours, the local approximation was 0.014 eV (0.6% of their mean size) from canonical CCSD(T) on average, and at most 0.04 eV (3%), and bound every complex a little too weakly.", "charges_and_bond_orders": "Charges, Wiberg's bond orders (both in intrinsic atomic orbitals) and frontier levels are ωB97M-V's in SMD. Atoms are numbered by their lines in that point's own structure, and angles are in degrees.", "free_energies": "A free energy adds to each method's energy the zero-point and thermal terms of a rigid rotor and harmonic oscillator, with Grimme's free-rotor entropy for soft modes, at 1 mol/L. Each state is the lowest arrangement that was found for it, with no symmetry number or entropy of conformers, so values are for one bond. Changes of conformer and of hydrogen bonds, the moves of protons away from an intermediate's centre or within the reactants' and products' complexes, and a metal's uptake of water are all taken to be fast.", "barriers_and_rates": "The barrier is the largest rise in free energy along the path, from the separate reactants, their complex, or any intermediate that is reached before that rise's top. B3LYP-D4, with estimated thermal terms, judges which minima off the path are so reached. But where such a minimum seemed deep enough to raise the barrier, and its way in lay within about 30 kJ/mol of that top, ωB97M-V at 25 °C settles it for all methods. Every method's barrier is along the path that is lowest by ωB97M-V, which needn't be its own lowest. Rates are Eyring's, with no tunnelling or recrossing. The continuum is that of pure water at 25 °C at every temperature, which is a rough stand-in for a hot or concentrated bath, and its own entropy is counted in the energy. Bringing molecules together costs a gas's entropy here, so a barrier from the separate reactants probably grows too fast with temperature, by roughly 15 kJ/mol in 100 K, and these rates give no reliable activation energy."}, "known_errors": "These calculations missed their check against measurements, in every method. On 31 measured rates of molecules in water, ωB97M-V's barriers are 13 kJ/mol (17%) off on average, which is over a hundredfold in rate. It orders 49 of 53 clearly different pairs of molecules' rates rightly, but its differences are about as far off as the measured ones are large. Against 19 etch rates of Si, Ge and their compounds, each taken as one site's barrier, it's 27 kJ/mol (30%) off, and orders only 16 of 21 clear pairs rightly, so it doesn't predict selectivities. Its 22 activation energies are 30 kJ/mol (51%) too low on average. No molecule tested an oxidation, fluoride's attack on Si, or any bond of Si or Ge but Si–O, and nothing tested HfO₂, ZrO₂, a low-k film or any III–V compound but AlN. For metals, ωB97M-V's barriers are 15 kJ/mol (29%) too low on average for eight exchanges on dissolved Al and Ga. Against nine etch rates of metals' oxides they are 44 (54%) too low, and order only 8 of 14 clear pairs rightly. In our own tests, three new searches in place of the one, with an earlier and less thorough way of following them up, moved 102 barriers by 4 kJ/mol (6%) on average, 13 of them by over 10, and by at most 26. Converging and vibrating the structures again in a triple-zeta basis on every atom moved 21 smaller cases' barriers by 1.2 kJ/mol (1.4%) on average, and by at most 4. The forces leave out the grid's response. Adding it, on a finer grid, moved 34 structures' free energies by 0.3 kJ/mol on average (0.4% of a typical barrier), and by at most 3.", "separate_reactants": {"about": "The zero of every level is the cluster alone at 1 mol/L, and the etchant together with its waters at 1 mol/L, each in the continuum. Its metal has taken up no more water there, so the other levels include any that it then binds.", "cluster": {"centre": "Sn6", "centre's_charge": 2.27, "centre's_neighbours": [{"atoms": "Sn6–O5", "group": "O(Si), which leaves", "length_ang": 1.927, "bond_order": 0.73, "charge": -1.01, "hydrogen_bonds_accepted": 0}, {"atoms": "Sn6–F7", "group": "F", "length_ang": 1.927, "bond_order": 0.61, "charge": -0.6, "hydrogen_bonds_accepted": 0, "angle_from_the_leaving_atom": 110}, {"atoms": "Sn6–F8", "group": "F", "length_ang": 1.931, "bond_order": 0.6, "charge": -0.6, "hydrogen_bonds_accepted": 0, "angle_from_the_leaving_atom": 113}, {"atoms": "Sn6–F9", "group": "F", "length_ang": 1.93, "bond_order": 0.6, "charge": -0.6, "hydrogen_bonds_accepted": 0, "angle_from_the_leaving_atom": 115}], "highest_filled_eV": -11.766, "lowest_empty_eV": -1.07}, "etchant_with_its_waters": {"molecules": "H₃PO₄ + 3 H₂O", "highest_filled_eV": -11.023, "imaginary_modes_counted_as_real_per_cm": ["14i"]}}, "mechanism": "binding first: the metal takes a new group, beside its waters or in place of one, and the bond breaks afterwards", "lowest_path_found": [{"point": "the reactants' complex", "molecules": "SiSnH₇O₆F₃ + H₃PO₄ + H₂O", "free_energy_at_25_C_kJ_per_mol": {"ωB97M-V": -122.8, "PBE0-D3(BJ)": -115.8, "r²SCAN-D4": -133.5, "LC-ωPBE-D3(BJ)": -120.1, "ωB97M-V in C-PCM": -136.6}, "energy_without_thermal_terms_by_ωB97M-V_kJ_per_mol": -197.8, "centre": "Sn6", "centre's_charge": 2.1, "centre's_neighbours": [{"atoms": "Sn6–O5", "group": "O(Si), which leaves", "length_ang": 2.002, "bond_order": 0.55, "charge": -1.04, "hydrogen_bonds_accepted": 0}, {"atoms": "Sn6–F7", "group": "F", "length_ang": 2.016, "bond_order": 0.43, "charge": -0.62, "hydrogen_bonds_accepted": 1, "angle_from_the_leaving_atom": 89}, {"atoms": "Sn6–F8", "group": "F", "length_ang": 2.001, "bond_order": 0.47, "charge": -0.65, "hydrogen_bonds_accepted": 1, "angle_from_the_leaving_atom": 91}, {"atoms": "Sn6–F9", "group": "F", "length_ang": 1.976, "bond_order": 0.52, "charge": -0.65, "hydrogen_bonds_accepted": 0, "angle_from_the_leaving_atom": 176}, {"atoms": "Sn6–O15", "group": "OH₂", "length_ang": 2.122, "bond_order": 0.41, "charge": -0.72, "hydrogen_bonds_accepted": 0, "angle_from_the_leaving_atom": 89}, {"atoms": "Sn6–O17", "group": "OH₂", "length_ang": 2.138, "bond_order": 0.39, "charge": -0.71, "hydrogen_bonds_accepted": 0, "angle_from_the_leaving_atom": 93}]}, {"point": "saddle 1", "what": "Between the two ends of its descents, Sn6–O13 forms.", "unstable_mode_per_cm": "84i", "that_mode_mostly_changes": ["Sn6–O13"], "free_energy_at_25_C_kJ_per_mol": {"ωB97M-V": -71.7, "PBE0-D3(BJ)": -55.2, "r²SCAN-D4": -77.6, "LC-ωPBE-D3(BJ)": -62.3, "ωB97M-V in C-PCM": -88.8}, "energy_without_thermal_terms_by_ωB97M-V_kJ_per_mol": -154.2, "centre": "Sn6", "centre's_charge": 2.08, "centre's_neighbours": [{"atoms": "Sn6–O5", "group": "O(Si), which leaves", "length_ang": 1.981, "bond_order": 0.58, "charge": -1.03, "hydrogen_bonds_accepted": 0}, {"atoms": "Sn6–F7", "group": "F", "length_ang": 2.0, "bond_order": 0.47, "charge": -0.68, "hydrogen_bonds_accepted": 0, "angle_from_the_leaving_atom": 97}, {"atoms": "Sn6–F8", "group": "F", "length_ang": 2.04, "bond_order": 0.42, "charge": -0.63, "hydrogen_bonds_accepted": 1, "angle_from_the_leaving_atom": 86}, {"atoms": "Sn6–F9", "group": "F", "length_ang": 1.97, "bond_order": 0.53, "charge": -0.64, "hydrogen_bonds_accepted": 0, "angle_from_the_leaving_atom": 169}, {"atoms": "Sn6–O13", "group": "O(P)", "length_ang": 2.707, "bond_order": 0.13, "charge": -1.02, "hydrogen_bonds_accepted": 0, "angle_from_the_leaving_atom": 83}, {"atoms": "Sn6–O15", "group": "OH₂", "length_ang": 2.247, "bond_order": 0.3, "charge": -0.69, "hydrogen_bonds_accepted": 0, "angle_from_the_leaving_atom": 95}, {"atoms": "Sn6–O17", "group": "OH₂", "length_ang": 2.174, "bond_order": 0.36, "charge": -0.71, "hydrogen_bonds_accepted": 0, "angle_from_the_leaving_atom": 95}]}, {"point": "intermediate 1", "what": "an intermediate with the bond whole, and a new group other than water on the metal", "molecules": "SiSnH₈PO₉F₃ + 2 H₂O", "free_energy_at_25_C_kJ_per_mol": {"ωB97M-V": -134.8, "PBE0-D3(BJ)": -128.2, "r²SCAN-D4": -144.5, "LC-ωPBE-D3(BJ)": -132.9, "ωB97M-V in C-PCM": -145.6}, "energy_without_thermal_terms_by_ωB97M-V_kJ_per_mol": -213.9, "centre": "Sn6", "centre's_charge": 2.1, "centre's_neighbours": [{"atoms": "Sn6–O5", "group": "O(Si), which leaves", "length_ang": 2.003, "bond_order": 0.54, "charge": -1.04, "hydrogen_bonds_accepted": 0}, {"atoms": "Sn6–F7", "group": "F", "length_ang": 1.984, "bond_order": 0.5, "charge": -0.67, "hydrogen_bonds_accepted": 0, "angle_from_the_leaving_atom": 92}, {"atoms": "Sn6–F8", "group": "F", "length_ang": 1.981, "bond_order": 0.5, "charge": -0.66, "hydrogen_bonds_accepted": 0, "angle_from_the_leaving_atom": 96}, {"atoms": "Sn6–F9", "group": "F", "length_ang": 2.004, "bond_order": 0.47, "charge": -0.65, "hydrogen_bonds_accepted": 1, "angle_from_the_leaving_atom": 172}, {"atoms": "Sn6–O14", "group": "O(P)", "length_ang": 2.094, "bond_order": 0.41, "charge": -0.98, "hydrogen_bonds_accepted": 0, "angle_from_the_leaving_atom": 91}, {"atoms": "Sn6–O15", "group": "OH₂", "length_ang": 2.19, "bond_order": 0.34, "charge": -0.7, "hydrogen_bonds_accepted": 0, "angle_from_the_leaving_atom": 88}]}, {"point": "saddle 2", "what": "Between the two ends of its descents, H22 moves from O12 to O5.", "unstable_mode_per_cm": "527i", "that_mode_mostly_changes": ["O12–H22", "O5–H22"], "free_energy_at_25_C_kJ_per_mol": {"ωB97M-V": -118.9, "PBE0-D3(BJ)": -116.1, "r²SCAN-D4": -134.5, "LC-ωPBE-D3(BJ)": -118.2, "ωB97M-V in C-PCM": -132.7}, "energy_without_thermal_terms_by_ωB97M-V_kJ_per_mol": -192.7, "note": "By ωB97M-V, with the thermal terms, it lies under a neighbouring minimum, and so is no barrier from that side.", "centre": "Sn6", "centre's_charge": 2.1, "centre's_neighbours": [{"atoms": "Sn6–O5", "group": "OH(Si), which leaves", "length_ang": 2.141, "bond_order": 0.38, "charge": -0.92, "hydrogen_bonds_accepted": 0}, {"atoms": "Sn6–F7", "group": "F", "length_ang": 2.0, "bond_order": 0.47, "charge": -0.63, "hydrogen_bonds_accepted": 1, "angle_from_the_leaving_atom": 87}, {"atoms": "Sn6–F8", "group": "F", "length_ang": 1.975, "bond_order": 0.51, "charge": -0.65, "hydrogen_bonds_accepted": 0, "angle_from_the_leaving_atom": 89}, {"atoms": "Sn6–F9", "group": "F", "length_ang": 1.971, "bond_order": 0.52, "charge": -0.65, "hydrogen_bonds_accepted": 0, "angle_from_the_leaving_atom": 178}, {"atoms": "Sn6–O14", "group": "O(P)", "length_ang": 2.068, "bond_order": 0.46, "charge": -0.99, "hydrogen_bonds_accepted": 0, "angle_from_the_leaving_atom": 87}, {"atoms": "Sn6–O17", "group": "OH₂", "length_ang": 2.116, "bond_order": 0.41, "charge": -0.73, "hydrogen_bonds_accepted": 0, "angle_from_the_leaving_atom": 89}], "other_changing_bonds": [{"atoms": "O5–H22", "length_ang": 1.161, "bond_order": 0.45}, {"atoms": "O12–H22", "length_ang": 1.262, "bond_order": 0.36}]}, {"point": "intermediate 2", "what": "an intermediate with the bond whole, and a new group other than water on the metal", "molecules": "SiSnH₈PO₉F₃ + 2 H₂O", "free_energy_at_25_C_kJ_per_mol": {"ωB97M-V": -110.8, "PBE0-D3(BJ)": -104.7, "r²SCAN-D4": -122.3, "LC-ωPBE-D3(BJ)": -106.5, "ωB97M-V in C-PCM": -121.7}, "energy_without_thermal_terms_by_ωB97M-V_kJ_per_mol": -199.6, "centre": "Sn6", "centre's_charge": 2.11, "centre's_neighbours": [{"atoms": "Sn6–O5", "group": "OH(Si), which leaves", "length_ang": 2.177, "bond_order": 0.34, "charge": -0.87, "hydrogen_bonds_accepted": 0}, {"atoms": "Sn6–F7", "group": "F", "length_ang": 1.99, "bond_order": 0.48, "charge": -0.63, "hydrogen_bonds_accepted": 1, "angle_from_the_leaving_atom": 85}, {"atoms": "Sn6–F8", "group": "F", "length_ang": 1.969, "bond_order": 0.52, "charge": -0.65, "hydrogen_bonds_accepted": 0, "angle_from_the_leaving_atom": 87}, {"atoms": "Sn6–F9", "group": "F", "length_ang": 1.967, "bond_order": 0.53, "charge": -0.65, "hydrogen_bonds_accepted": 0, "angle_from_the_leaving_atom": 179}, {"atoms": "Sn6–O14", "group": "O(P)", "length_ang": 2.049, "bond_order": 0.47, "charge": -0.99, "hydrogen_bonds_accepted": 0, "angle_from_the_leaving_atom": 87}, {"atoms": "Sn6–O17", "group": "OH₂", "length_ang": 2.153, "bond_order": 0.39, "charge": -0.71, "hydrogen_bonds_accepted": 0, "angle_from_the_leaving_atom": 86}]}, {"point": "saddle 3", "what": "Between the two ends of its descents, Sn6–O5 breaks.", "unstable_mode_per_cm": "48i", "that_mode_mostly_changes": ["O5–Sn6"], "free_energy_at_25_C_kJ_per_mol": {"ωB97M-V": -76.6, "PBE0-D3(BJ)": -61.7, "r²SCAN-D4": -86.1, "LC-ωPBE-D3(BJ)": -67.7, "ωB97M-V in C-PCM": -86.3}, "energy_without_thermal_terms_by_ωB97M-V_kJ_per_mol": -161.2, "centre": "Sn6", "centre's_charge": 2.09, "centre's_neighbours": [{"atoms": "Sn6–O5", "group": "OH(Si), which leaves", "length_ang": 2.698, "bond_order": 0.12, "charge": -0.87, "hydrogen_bonds_accepted": 0}, {"atoms": "Sn6–F7", "group": "F", "length_ang": 1.963, "bond_order": 0.54, "charge": -0.63, "hydrogen_bonds_accepted": 0, "angle_from_the_leaving_atom": 95}, {"atoms": "Sn6–F8", "group": "F", "length_ang": 2.031, "bond_order": 0.43, "charge": -0.62, "hydrogen_bonds_accepted": 1, "angle_from_the_leaving_atom": 65}, {"atoms": "Sn6–F9", "group": "F", "length_ang": 2.005, "bond_order": 0.46, "charge": -0.62, "hydrogen_bonds_accepted": 1, "angle_from_the_leaving_atom": 68}, {"atoms": "Sn6–O14", "group": "O(P)", "length_ang": 2.022, "bond_order": 0.51, "charge": -0.99, "hydrogen_bonds_accepted": 0, "angle_from_the_leaving_atom": 80}, {"atoms": "Sn6–O15", "group": "OH₂", "length_ang": 2.154, "bond_order": 0.38, "charge": -0.72, "hydrogen_bonds_accepted": 0, "angle_from_the_leaving_atom": 143}, {"atoms": "Sn6–O16", "group": "OH₂", "length_ang": 2.22, "bond_order": 0.32, "charge": -0.69, "hydrogen_bonds_accepted": 0, "angle_from_the_leaving_atom": 142}]}, {"point": "the products' complex", "molecules": "SnH₆PO₆F₃ + SiH₄O₄ + H₂O", "free_energy_at_25_C_kJ_per_mol": {"ωB97M-V": -124.6, "PBE0-D3(BJ)": -117.7, "r²SCAN-D4": -134.1, "LC-ωPBE-D3(BJ)": -121.5, "ωB97M-V in C-PCM": -125.4}, "energy_without_thermal_terms_by_ωB97M-V_kJ_per_mol": -207.8, "centre": "Sn6", "centre's_charge": 2.12, "centre's_neighbours": [{"atoms": "Sn6–O5", "group": "OH(Si), which leaves", "length_ang": 6.09, "bond_order": 0, "charge": -0.92, "hydrogen_bonds_accepted": 0}, {"atoms": "Sn6–F7", "group": "F", "length_ang": 1.969, "bond_order": 0.53, "charge": -0.64, "hydrogen_bonds_accepted": 0}, {"atoms": "Sn6–F8", "group": "F", "length_ang": 2.001, "bond_order": 0.47, "charge": -0.63, "hydrogen_bonds_accepted": 1}, {"atoms": "Sn6–F9", "group": "F", "length_ang": 1.996, "bond_order": 0.47, "charge": -0.62, "hydrogen_bonds_accepted": 1}, {"atoms": "Sn6–O13", "group": "O(P)", "length_ang": 2.031, "bond_order": 0.49, "charge": -0.99, "hydrogen_bonds_accepted": 0}, {"atoms": "Sn6–O15", "group": "OH₂", "length_ang": 2.125, "bond_order": 0.4, "charge": -0.71, "hydrogen_bonds_accepted": 0}, {"atoms": "Sn6–O17", "group": "OH₂", "length_ang": 2.129, "bond_order": 0.39, "charge": -0.71, "hydrogen_bonds_accepted": 0}]}], "barrier": {"at_25_C_kJ_per_mol": {"ωB97M-V": 58.2, "PBE0-D3(BJ)": 66.5, "r²SCAN-D4": 58.4, "LC-ωPBE-D3(BJ)": 65.2, "ωB97M-V in C-PCM": 59.3}, "range_over_the_methods_kJ_per_mol": 8.3, "that_range_as_percent_of_ωB97M-V's_barrier": 14, "by_ωB97M-V_it_runs": "from intermediate 1 to saddle 3", "its_parts_by_ωB97M-V_kJ_per_mol": {"energy_in_a_vacuum": 33.9, "the_continuum": 18.8, "zero_point_energy": 2.2, "thermal_enthalpy": -1.8, "minus_T_times_entropy": 5.1}, "the_same_rise_by_the_structures'_B3LYP-D4_kJ_per_mol": 71.1}, "rates": [{"celsius": 25, "barrier_by_ωB97M-V_kJ_per_mol": 58.2, "log10_of_the_rate_per_second_with_1_mol_per_L_of_etchant": {"ωB97M-V": 2.6, "PBE0-D3(BJ)": 1.1, "r²SCAN-D4": 2.6, "LC-ωPBE-D3(BJ)": 1.4, "ωB97M-V in C-PCM": 2.4}}, {"celsius": 80, "barrier_by_ωB97M-V_kJ_per_mol": 59.1, "log10_of_the_rate_per_second_with_1_mol_per_L_of_etchant": {"ωB97M-V": 4.1, "PBE0-D3(BJ)": 2.9, "r²SCAN-D4": 4.1, "LC-ωPBE-D3(BJ)": 3.1, "ωB97M-V in C-PCM": 4.0}}, {"celsius": 160, "barrier_by_ωB97M-V_kJ_per_mol": 60.5, "log10_of_the_rate_per_second_with_1_mol_per_L_of_etchant": {"ωB97M-V": 5.7, "PBE0-D3(BJ)": 4.7, "r²SCAN-D4": 5.6, "LC-ωPBE-D3(BJ)": 4.8, "ωB97M-V in C-PCM": 5.5}}], "net_reaction": {"about": "That bond's reaction with the neutral reagent, between separate molecules in the continuum with no explicit water, each at 1 mol/L but for water, which is pure. Against eight measured equilibria, ωB97M-V's net reactions are 28 kJ/mol (109%) too favourable for the four in which HF replaces a borate's OH, and 6 (47%) off on average for the rest.", "smiles": "O=P(O)(O)O + O[Si](O)(O)[O][Sn]([F])([F])[F] >> O=P(O)(O)[O][Sn]([F])([F])[F] + O[Si](O)(O)O", "free_energy_at_25_C_kJ_per_mol": {"ωB97M-V": 5.7, "PBE0-D3(BJ)": 5.4, "r²SCAN-D4": 5.5, "LC-ωPBE-D3(BJ)": 5.5, "CCSD(T)": 5.9, "ωB97M-V in C-PCM": 13.0}, "energy_without_thermal_terms_by_ωB97M-V_kJ_per_mol": 9.1}, "other_saddles_or_held_points": {"about": "These are the structures' own B3LYP-D4 energies, with no thermal terms, above the reactants' complex. None is on the paths above.", "list": [{"between": ["intermediate 1", "an intermediate with the bond whole, and a new group other than water on the metal"], "is_a_saddle": true, "energy_kJ_per_mol": 25.1, "changing_bonds_ang": ["O–H 1.20", "O–H 1.21"]}, {"between": ["the reactants' complex", "an intermediate with the bond whole, and a new group other than water on the metal"], "is_a_saddle": true, "energy_kJ_per_mol": 42.3, "changing_bonds_ang": ["Sn–O 3.31"]}, {"between": ["the products' complex", "intermediate 1"], "is_a_saddle": false, "energy_kJ_per_mol": 65.1, "changing_bonds_ang": ["O–Sn 3.65"]}]}, "starts_in_the_search": 9976, "series": ["MF₃–OSi(OH)₃, in which what changes is the element M", "SnF₃–OSi(OH)₃ with each etchant"], "structures_ang": {"the separate cluster": ["O 0.607 0.539 -1.526", "Si -0.114 1.095 -0.174", "O 0.739 2.201 0.667", "O -1.532 1.784 -0.575", "O -0.322 -0.248 0.753", "Sn -0.023 -2.138 0.524", "F -0.833 -3.117 1.972", "F 1.844 -2.628 0.525", "F -0.765 -2.884 -1.095", "H 0.845 1.141 -2.247", "H 1.567 1.939 1.098", "H -2.012 2.315 0.078"], "the reactants' complex": ["O -2.289 -1.451 -0.732", "Si -1.364 -0.181 -1.191", "O -1.068 -0.221 -2.812", "O -2.182 1.193 -0.790", "O 0.053 -0.105 -0.448", "Sn 1.209 -1.435 0.502", "F 2.220 0.105 1.322", "F 0.101 -2.958 -0.174", "F 2.448 -2.695 1.386", "O 0.873 2.294 1.552", "P -0.532 2.246 2.246", "O -0.528 3.354 3.368", "O -0.866 0.935 2.860", "O -1.572 2.782 1.207", "O 2.523 -1.444 -1.164", "O 1.524 -0.915 -3.440", "O 0.020 -1.383 2.279", "H -1.806 -2.288 -0.606", "H -1.775 -0.455 -3.433", "H -2.978 1.464 -1.272", "H 0.586 -0.642 -3.300", "H -0.297 4.256 3.084", "H -0.720 -2.015 2.301", "H 1.398 1.443 1.507", "H 2.120 -1.227 -2.097", "H 3.093 -2.228 -1.256", "H 1.960 -0.146 -3.840", "H -1.793 2.178 0.432", "H -0.356 -0.459 2.511"], "saddle 1": ["O -1.505 -1.327 -2.212", "Si -0.537 -0.037 -2.005", "O 0.089 0.197 -3.499", "O -1.411 1.295 -1.524", "O 0.600 -0.185 -0.881", "Sn 1.175 -1.128 0.763", "F 0.596 -2.959 0.204", "F 2.638 0.285 0.912", "F 1.775 -1.717 2.545", "O 1.629 2.606 0.526", "P 0.315 2.445 1.375", "O 0.329 3.529 2.518", "O 0.218 1.091 1.983", "O -0.872 2.877 0.459", "O 3.000 -2.037 -0.182", "O -2.731 -2.182 0.084", "O -0.818 -1.193 1.630", "H -1.991 -1.675 -1.427", "H 0.711 0.928 -3.630", "H -2.138 1.609 -2.084", "H -3.618 -1.819 0.241", "H 0.407 4.458 2.236", "H -1.563 -1.557 1.064", "H 2.195 1.783 0.599", "H 3.618 -1.411 -0.597", "H 2.815 -2.732 -0.838", "H -2.824 -3.144 0.181", "H -1.077 2.270 -0.328", "H -1.024 -0.270 1.887"], "intermediate 1": ["O -0.503 -1.633 -1.788", "Si -0.510 -2.477 -0.362", "O -0.400 -4.088 -0.613", "O -2.006 -2.216 0.270", "O 0.709 -1.927 0.516", "Sn 1.243 -0.304 1.560", "F 2.786 -1.259 2.361", "F 0.059 -0.657 3.108", "F 1.896 1.406 2.376", "O -2.130 1.919 -0.635", "P -0.616 1.646 -0.540", "O 0.031 3.054 -0.519", "O -0.080 0.944 -1.831", "O -0.305 0.804 0.686", "O 2.553 0.233 -0.111", "O -3.629 -0.061 -0.277", "O 2.516 2.894 0.200", "H -1.115 -1.897 -2.494", "H 0.464 -4.477 -0.820", "H -2.283 -2.703 1.062", "H -4.206 0.068 0.493", "H 1.020 3.076 -0.282", "H -0.230 -0.054 -1.872", "H 2.232 -0.078 -0.978", "H 2.690 1.217 -0.194", "H 2.469 2.728 1.165", "H -3.067 -0.844 -0.058", "H 3.178 3.589 0.055", "H -2.768 1.097 -0.477"], "saddle 2": ["O 1.831 2.447 -1.908", "Si 0.718 1.835 -0.896", "O -0.688 2.659 -0.913", "O 1.395 1.818 0.592", "O 0.367 0.257 -1.239", "Sn -1.429 -0.900 -1.092", "F -2.422 0.744 -1.653", "F -1.168 -1.471 -2.965", "F -3.069 -1.977 -0.896", "O 1.660 -2.555 1.270", "P 1.279 -2.573 -0.247", "O 1.995 -1.510 -1.055", "O 1.766 -3.968 -0.772", "O -0.246 -2.440 -0.382", "O 0.702 -0.320 2.228", "O -2.361 2.145 1.383", "O -1.621 -0.296 0.927", "H 1.586 2.684 -2.816", "H -1.454 2.204 -1.329", "H 1.947 2.553 0.900", "H -2.107 2.429 2.276", "H 1.232 -0.516 -1.211", "H 1.462 -4.750 -0.276", "H 0.706 -0.136 3.181", "H 1.085 0.472 1.782", "H -1.971 0.645 1.113", "H -1.757 2.619 0.778", "H -0.785 -0.386 1.476", "H 1.346 -1.715 1.742"], "intermediate 2": ["O 1.660 -1.154 -0.897", "Si 0.948 -1.945 0.337", "O 0.686 -3.466 -0.162", "O 1.844 -1.835 1.676", "O -0.531 -1.214 0.674", "Sn -0.961 0.512 1.929", "F 0.141 -0.416 3.302", "F -2.630 -0.402 2.433", "F -1.358 2.094 3.029", "O 0.096 2.213 -1.060", "P 1.200 2.092 -0.057", "O 1.694 3.540 0.322", "O 2.495 1.379 -0.596", "O 0.775 1.338 1.220", "O -2.219 -0.996 -1.211", "O -0.081 -0.103 -2.614", "O -2.008 1.317 0.228", "H 1.074 -0.883 -1.662", "H 0.294 -4.116 0.443", "H 1.459 -1.375 2.451", "H -0.035 0.803 -2.229", "H 2.423 3.591 0.966", "H 2.366 0.396 -0.712", "H -2.828 -1.680 -1.530", "H -1.601 -0.767 -1.949", "H 0.089 -0.008 -3.564", "H -1.248 -1.291 -0.065", "H -1.335 1.770 -0.374", "H -2.412 0.605 -0.330"], "saddle 3": ["O -2.117 1.659 1.986", "Si -0.934 0.889 2.830", "O -1.528 0.741 4.339", "O 0.416 1.777 2.726", "O -0.541 -0.568 2.166", "Sn 1.037 -1.028 0.027", "F 1.904 -2.617 0.785", "F -0.717 -2.051 0.055", "F 1.971 0.085 1.408", "O -1.056 1.299 -2.788", "P -1.236 0.972 -1.351", "O -2.228 -0.246 -1.131", "O -1.888 2.203 -0.618", "O 0.076 0.641 -0.590", "O 1.048 -1.907 -1.940", "O 2.887 -0.316 -0.972", "O 0.846 -0.286 -3.888", "H -3.047 1.520 2.226", "H -1.030 0.244 5.006", "H 1.158 1.330 2.262", "H 3.341 -0.936 -1.570", "H -1.832 -1.028 -0.669", "H -2.016 2.066 0.364", "H 0.170 0.367 -3.568", "H 0.338 -2.563 -2.051", "H -1.228 -1.246 2.058", "H 3.556 0.024 -0.352", "H 0.985 -1.249 -2.742", "H 1.664 0.222 -4.008"], "the products' complex": ["O -1.373 2.076 -1.353", "Si -2.232 1.027 -2.320", "O -3.252 0.141 -1.427", "O -1.121 0.217 -3.180", "O -3.113 1.829 -3.438", "Sn 1.764 -0.110 -0.349", "F 3.580 0.335 -0.964", "F 2.240 -1.982 0.171", "F 1.196 -0.707 -2.167", "O -0.266 -2.851 0.609", "P -0.982 -1.479 0.962", "O -2.383 -1.496 0.473", "O -0.115 -0.335 0.388", "O -0.987 -1.334 2.532", "O 1.140 1.871 -0.797", "O 1.459 -0.896 3.527", "O 2.316 0.605 1.579", "H -1.837 2.529 -0.630", "H -2.910 -0.455 -0.705", "H -0.294 -0.126 -2.776", "H 1.981 -1.710 3.631", "H 1.656 2.339 -1.478", "H 2.024 0.030 2.364", "H 0.715 -2.785 0.527", "H -3.996 2.147 -3.199", "H 0.154 1.978 -1.028", "H 1.466 -0.468 4.400", "H -0.089 -1.200 2.949", "H 3.260 0.812 1.699"]}, "run_times": ["search by a learned potential (OrbMol-v2) plus a model of solvation (29 atoms): 777 s on 32 vCPUs (Intel Xeon).", "convergence of saddles, with the descents to their ends, by B3LYP-D4 in C-PCM water, in PySCF, 9 runs (29 atoms): 332 to 5,448 s each on 16 vCPUs (AMD EPYC, Intel Xeon).", "relaxation of the lowest candidates by B3LYP-D4 in C-PCM water, in PySCF, 6 runs (29 atoms): 71 to 917 s each on 16 vCPUs (AMD EPYC, Intel Xeon).", "search by a learned potential (OrbMol-v2) plus a model of solvation, 7 runs (11 to 29 atoms): 74 to 2,174 s each on 16 vCPUs (AMD EPYC, Intel Xeon).", "vibrations by B3LYP-D4 in C-PCM water, in PySCF, 8 runs (29 atoms): 854 to 1,391 s each on 32 vCPUs (AMD EPYC, Intel Xeon).", "def2-TZVPD single points in PySCF, in four functionals in SMD water, and in ωB97M-V also in C-PCM and a vacuum, 14 runs (29 atoms): 915 to 1,360 s each on 8 vCPUs (AMD EPYC, Intel Xeon).", "relaxation of the lowest candidates by B3LYP-D4 in C-PCM water, in PySCF (12 atoms): 286 s on 8 vCPUs (Intel Xeon).", "vibrations by B3LYP-D4 in C-PCM water, in PySCF, 4 runs (11 to 17 atoms): 127 to 213 s each on 16 vCPUs (AMD EPYC).", "relaxation of the lowest candidates by B3LYP-D4 in C-PCM water, in PySCF, 5 runs (8 to 17 atoms): 57 to 324 s each on 4 vCPUs (AMD EPYC, Intel Xeon).", "def2-TZVPD single points in PySCF, in four functionals in SMD water, and in ωB97M-V also in C-PCM and a vacuum, 6 runs (8 to 17 atoms): 118 to 293 s each on 4 vCPUs (AMD EPYC, Intel Xeon).", "search by a learned potential (OrbMol-v2) plus a model of solvation, 2 runs (8 to 9 atoms): 161 to 208 s each on 4 vCPUs (AMD EPYC).", "vibrations by B3LYP-D4 in C-PCM water, in PySCF, 2 runs (8 to 9 atoms): 62 to 79 s each on 4 vCPUs (AMD EPYC)."]}